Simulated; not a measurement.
{"material": "HfH₂ on 6H-SiC(0001)", "family": "contacts to silicon carbide", "design": {"semiconductor": "6H-SiC", "face": "(0001)", "contact": "HfH2"}, "name": "HfH₂ on 6H-SiC(0001)", "semiconductor": "6H-SiC", "semiconductor_face": "(0001)", "contact": "HfH2", "contact_structure": "relaxed from COD 2310961", "contact_space_group": "I4/mmm", "spin": "none, so any magnetic order is left out", "terminating_element": null, "segregated_element": null, "method": "Periodic cells of alternating semiconductor and contact, each with two interfaces and its own orientation of the contact, which takes the strain. The learned potential PET-MAD chose each cell's endings and arrangement. Our DFT code then relaxed all but the semiconductor's middle in r²SCAN (PAW, 480 eV). A barrier joins r²SCAN's Fermi level to the bulk's HSE06 band edges through the electrostatic potential in that middle, with spin–orbit coupling in the valence edge. It is the named face's, and the interface energy is the mean of that face's and the opposite one's. The interface energy is against the bulk semiconductor and the strained contact, whose strain energy is the learned potential's, at the chemical potentials given, which are in the middle of any range that is left free, and against the pure element for any added atoms. That with no reservoir has each cell at the potentials that favour it least, of those that the two crystals allow. A relaxation has settled once its forces are under 0.12 eV/Å and the next step promises under 0.03 eV, or once they are under 0.35 eV/Å and two steps have gained under 0.03 eV.", "check_against_measurements": {"summary": "This method failed its comparison with measurements on such contacts. Against 8 published barriers of cleanly laid or reacted contacts on bare 6H-SiC, it was 0.39 eV off (root mean square), and 0.18 eV too high on average. Seven more, on oxygen-covered 3C-SiC, were 0.71 eV too low. Over all 15, the difference between two contacts was 0.51 eV off, which is worse than the 0.41 eV of predicting none, and had the right sign in only 12 of 23 pairs that differ by 0.2 eV or more. Most compounds, and interface energies, are unchecked. The calculated gaps are 0.11 to 0.14 eV under the measured ones in Hara's thesis (Kyoto University). So these values are this method's, and aren't known to be a real contact's.", "properties": {}}, "notes": ["on this polar face the barrier is rough, as the potential's slope in the semiconductor's middle is followed in a straight line to the face", "every interface is clean and at 0 K; the search lets the outer 3 to 4 Å of each crystal mix, which for a reactive metal can take up most or all of the contact, as that may be only 11 Å thick", "the search is short and can miss the lowest arrangement, and the barriers have no image lowering or band bending", "the k-mesh is shifted to leave out the zone's centre, so states at a band's very edge aren't sampled; a negative barrier means that the Fermi level lies in the band, and its size is rough", "VASP supplied the band edges' small steps from the k-mesh to the true extrema, and the spin–orbit shift", "the search could add or remove outer atoms, so the element that meets the contact needn't be the one that usually ends this face"], "caution": "Some of these results are doubtful; see the notes after them.", "electron_barrier_eV": 1.47, "hole_barrier_eV": 1.44, "hse06_band_gap_eV": 2.91, "interface_energy_J_per_m2": 1.89, "interface_energy_with_no_reservoir_J_per_m2": 2.17, "values_are": "means over the cells", "cells_without_a_result": 0, "barrier_standard_error_eV": 0.14, "barrier_standard_error_is": "from the 0.27 eV by which such a contact's cells usually scatter", "chemical_potentials_against_the_elements_eV": {"Si": -0.36, "C": -0.36, "Hf": -0.8, "H": -0.4}, "cells": [{"contact_face": "(101)", "contact_strains_percent": [3.4, -6.9], "area_angstrom2": 73.8, "formula": "C79H65Hf38Si72", "electron_barrier_eV": 1.68, "hole_barrier_eV": 1.23, "interface_energy_J_per_m2": 1.59, "rough_electron_barrier_at_the_opposite_face_eV": 0.52, "k_mesh": [4, 4, 1], "largest_force_eV_per_angstrom": 0.098, "relaxation_settled": true, "thickest_mixed_layer_angstrom": 0.6, "contact_atoms": 103, "contact_atoms_over_3.6_angstrom_from_the_semiconductors": 72, "structure_from_the_learned_potential": {"lattice_angstrom": [[-1.538, -7.993, 0.0], [9.23, 0.0, 0.0], [1.522, -4.045, 34.116]], "species": ["Hf", "Hf", "Hf", "Hf", "Hf", "Hf", "Hf", "Hf", "H", "H", "H", "H", "H", "H", "H", "H", "H", "H", "H", "H", "H", "H", "H", "H", "Hf", "Hf", "Hf", "Hf", "Hf", "Hf", "C", "C", "C", "C", "C", "C", "C", "C", "C", "Si", "Si", "Si", "Si", "Si", "Si", "Si", "Si", "Si", "C", "C", "C", "C", "C", "C", "C", "C", "C", "Si", "Si", "Si", "Si", "Si", "Si", "Si", "Si", "Si", "C", "C", "C", "C", "C", "C", "C", "C", "C", "Si", "Si", "Si", "Si", "Si", "Si", "Si", "Si", "Si", "C", "C", "C", "C", "C", "C", "C", "C", "C", "Si", "Si", "Si", "Si", "Si", "Si", "Si", "Si", "Si", "C", "C", "C", "C", "C", "C", "C", "C", "C", "Si", "Si", "Si", "Si", "Si", "Si", "Si", "Si", "Si", "C", "C", "C", "C", "C", "C", "C", "C", "C", "Si", "Si", "Si", "Si", "Si", "Si", "Si", "Si", "Si", "C", "C", "C", "C", "C", "C", "C", "C", "C", "Si", "Si", "Si", "Si", "Si", "Si", "Si", "Si", "Si", "C", "C", "C", "C", "C", "C", "C", "C", "C", "Si", "Si", "Si", "Si", "Si", "Si", "Si", "Si", "Si", "H", "C", "C", "C", "C", "C", "C", "C", "H", "Hf", "Hf", "Hf", "Hf", "Hf", "Hf", "Hf", "Hf", "H", "H", "H", "H", "H", "H", "H", "H", "H", "H", "H", "H", "H", "H", "H", "Hf", "Hf", "Hf", "Hf", "Hf", "Hf", "Hf", "Hf", "H", "H", "H", "H", "H", "H", "H", "H", "H", "H", "H", "H", "H", "H", "H", "H", "Hf", "Hf", "Hf", "Hf", "Hf", "Hf", "Hf", "Hf", "H", "H", "H", "H", "H", "H", "H", "H", "H", "H", "H", "H", "H", "H", "H", "H"], "cartesian_positions_angstrom": [[6.654, -1.637, -14.885], [1.375, -5.756, -14.886], [7.34, -4.642, -14.87], [3.421, -0.766, -14.859], [3.964, -3.774, -14.858], [4.596, -6.674, -14.776], [-1.43, -7.625, -14.753], [0.692, -2.729, -14.769], [1.504, -0.986, -14.18], [2.076, -4.073, -14.19], [2.723, -7.042, -14.158], [-0.497, -5.91, -14.153], [4.766, -2.091, -14.146], [8.0, -2.9, -14.113], [7.472, 0.011, -14.074], [5.491, -5.007, -14.075], [1.46, -6.249, -12.959], [6.425, -1.597, -12.933], [3.57, -3.738, -12.924], [3.482, -0.843, -12.86], [0.624, -2.646, -12.778], [-1.181, -7.294, -12.752], [4.56, -6.608, -12.755], [6.154, -3.595, -12.344], [1.555, -0.895, -12.221], [-0.145, -5.562, -12.149], [6.104, -5.518, -12.094], [7.861, -2.668, -12.083], [4.645, -2.385, -12.091], [3.032, -5.47, -12.004], [4.599, -4.412, -10.478], [1.524, -4.54, -10.46], [0.031, -1.756, -10.44], [3.054, -1.748, -10.441], [7.708, -4.447, -10.441], [6.171, -1.807, -10.422], [-0.011, -7.167, -10.393], [3.081, -7.044, -10.377], [6.132, -7.025, -10.371], [7.688, -0.807, -9.827], [3.021, -3.539, -9.81], [4.632, -0.806, -9.791], [0.06, -3.57, -9.788], [6.152, -3.561, -9.74], [7.685, -6.261, -9.733], [1.518, -6.29, -9.709], [4.608, -6.22, -9.71], [1.531, -0.9, -9.629], [7.694, -0.88, -7.909], [3.065, -3.558, -7.909], [0.006, -3.557, -7.895], [4.617, -0.888, -7.894], [6.154, -3.564, -7.873], [7.699, -6.212, -7.855], [1.529, -6.227, -7.839], [4.611, -6.201, -7.843], [1.54, -0.896, -7.803], [7.696, -2.655, -7.26], [4.61, -2.665, -7.258], [4.619, -7.995, -7.243], [3.069, -5.327, -7.231], [-0.002, -5.328, -7.224], [1.537, -2.684, -7.223], [7.676, -7.99, -7.219], [6.156, -5.33, -7.22], [3.091, -0.002, -7.208], [-0.002, -5.326, -5.341], [3.073, -5.325, -5.346], [1.538, -2.672, -5.343], [-0.005, 0.0, -5.339], [6.154, -5.328, -5.34], [4.611, -2.666, -5.363], [1.542, -7.996, -5.333], [7.692, -2.662, -5.363], [4.614, -7.995, -5.352], [7.691, -6.216, -4.712], [1.538, -6.215, -4.713], [-0.004, -3.552, -4.715], [7.689, -0.89, -4.717], [4.613, -6.217, -4.718], [3.078, -3.554, -4.715], [1.537, -0.891, -4.715], [6.153, -3.55, -4.723], [4.618, -0.892, -4.716], [7.692, -6.217, -2.831], [1.538, -6.217, -2.831], [0.0, -3.553, -2.831], [7.692, -0.888, -2.831], [4.615, -6.217, -2.831], [3.077, -3.553, -2.831], [1.538, -0.888, -2.831], [6.153, -3.553, -2.831], [4.615, -0.888, -2.831], [6.153, -7.105, -2.204], [0.0, -7.105, -2.204], [7.692, -4.441, -2.204], [6.153, -1.776, -2.204], [3.077, -7.105, -2.204], [1.538, -4.441, -2.204], [0.0, -1.776, -2.204], [4.615, -4.441, -2.204], [3.077, -1.776, -2.204], [6.153, -7.105, -0.317], [0.0, -7.105, -0.317], [7.692, -4.441, -0.317], [6.153, -1.776, -0.317], [3.077, -7.105, -0.317], [1.538, -4.441, -0.317], [0.0, -1.776, -0.317], [4.615, -4.441, -0.317], [3.077, -1.776, -0.317], [0.0, -5.329, 0.314], [3.077, -5.329, 0.314], [1.538, -2.664, 0.314], [0.0, 0.0, 0.314], [6.153, -5.329, 0.314], [4.615, -2.664, 0.314], [1.538, -7.993, 0.314], [7.692, -2.664, 0.314], [4.615, -7.993, 0.314], [0.0, -5.329, 2.206], [3.077, -5.329, 2.206], [1.538, -2.664, 2.206], [0.0, 0.0, 2.206], [6.153, -5.329, 2.206], [4.615, -2.664, 2.206], [1.538, -7.993, 2.206], [7.692, -2.664, 2.206], [4.615, -7.993, 2.206], [6.153, -7.105, 2.831], [0.0, -7.105, 2.831], [7.692, -4.441, 2.831], [6.153, -1.776, 2.831], [3.077, -7.105, 2.831], [1.538, -4.441, 2.831], [0.0, -1.776, 2.831], [4.615, -4.441, 2.831], [3.077, -1.776, 2.831], [6.177, -7.088, 4.706], [0.004, -7.105, 4.723], [7.71, -4.438, 4.711], [6.138, -1.756, 4.702], [3.087, -7.116, 4.735], [1.542, -4.453, 4.744], [-0.023, -1.777, 4.724], [4.611, -4.432, 4.698], [3.059, -1.791, 4.76], [7.713, -6.205, 5.362], [1.547, -6.239, 5.366], [0.01, -3.552, 5.365], [7.666, -0.859, 5.332], [4.641, -6.204, 5.307], [3.077, -3.585, 5.395], [1.501, -0.883, 5.358], [6.159, -3.54, 5.268], [4.601, -0.902, 5.382], [6.183, -3.519, 7.098], [4.701, -6.169, 7.159], [1.427, -0.879, 7.228], [7.612, -0.825, 7.224], [1.558, -6.287, 7.266], [7.727, -6.175, 7.279], [0.021, -3.543, 7.305], [3.086, -3.638, 7.334], [4.574, -0.929, 7.332], [7.67, -2.616, 7.705], [6.206, -5.226, 7.826], [2.972, -0.096, 7.903], [4.51, -7.865, 7.906], [4.672, -2.765, 7.881], [1.571, -2.634, 7.892], [0.076, -5.338, 7.948], [7.563, -7.939, 7.948], [3.15, -5.521, 7.949], [7.503, -2.41, 9.195], [3.653, -6.7, 9.526], [6.055, -4.539, 9.616], [5.122, -3.387, 9.636], [1.972, -2.142, 9.685], [2.546, -0.797, 9.726], [7.007, -7.743, 9.742], [0.36, -5.422, 9.764], [-0.33, -2.621, 10.525], [7.639, -5.835, 10.644], [1.689, -6.991, 10.651], [5.045, -7.908, 10.798], [1.166, -3.837, 10.961], [3.88, -2.111, 10.984], [6.973, -2.948, 10.987], [4.35, -5.061, 10.996], [0.583, -0.911, 11.005], [4.61, -0.319, 11.624], [2.413, -5.307, 11.646], [-0.238, -7.159, 11.68], [5.762, -6.289, 11.712], [8.397, -4.211, 11.757], [7.835, -1.258, 11.752], [5.205, -3.392, 11.895], [1.746, -6.949, 12.87], [7.714, -5.918, 12.906], [5.045, -7.934, 12.937], [1.153, -3.937, 13.007], [3.863, -1.964, 13.02], [0.595, -0.923, 13.036], [4.438, -4.988, 13.049], [7.12, -2.938, 13.055], [4.668, -0.235, 13.648], [-0.128, -7.208, 13.67], [2.522, -5.26, 13.693], [5.839, -6.258, 13.711], [1.96, -2.24, 13.707], [-0.742, -4.246, 13.732], [7.923, -1.236, 13.74], [5.224, -3.261, 13.797], [3.93, -6.543, 14.422], [3.318, -3.559, 14.463], [2.782, -0.527, 14.408], [7.227, -7.531, 14.432], [6.619, -4.554, 14.47], [6.028, -1.529, 14.44], [0.655, -5.527, 14.444], [0.073, -2.54, 14.464], [5.934, -6.196, 15.77], [5.339, -3.202, 15.829], [3.239, -8.2, 15.728], [-0.018, -7.187, 15.751], [-0.602, -4.197, 15.793], [8.061, -1.202, 15.785], [2.656, -5.206, 15.763], [2.083, -2.198, 15.769], [4.028, -6.501, 16.467], [3.434, -3.507, 16.513], [2.894, -0.49, 16.471], [7.316, -7.485, 16.469], [6.728, -4.491, 16.506], [6.161, -1.493, 16.478], [0.781, -5.493, 16.504], [0.194, -2.497, 16.515], [2.158, -6.797, 17.237], [1.56, -3.792, 17.264], [0.998, -0.781, 17.193], [5.43, -7.788, 17.187], [4.822, -4.807, 17.204], [4.263, -1.796, 17.177], [8.114, -5.788, 17.187], [7.54, -2.79, 17.23], [4.104, -6.502, 18.52], [3.556, -3.486, 18.541], [3.046, -0.468, 18.509], [7.408, -7.449, 18.529], [6.807, -4.411, 18.547], [6.289, -1.514, 18.482], [0.877, -5.411, 18.563], [0.315, -2.394, 18.544]]}, "structure_relaxed_in_r2scan": {"lattice_angstrom": [[-1.538, -7.993, 0.0], [9.23, 0.0, 0.0], [1.455, -3.998, 34.154]], "species": ["Hf", "Hf", "Hf", "Hf", "Hf", "Hf", "Hf", "Hf", "H", "H", "H", "H", "H", "H", "H", "H", "H", "H", "H", "H", "H", "H", "H", "H", "Hf", "Hf", "Hf", "Hf", "Hf", "Hf", "C", "C", "C", "C", "C", "C", "C", "C", "C", "Si", "Si", "Si", "Si", "Si", "Si", "Si", "Si", "Si", "C", "C", "C", "C", "C", "C", "C", "C", "C", "Si", "Si", "Si", "Si", "Si", "Si", "Si", "Si", "Si", "C", "C", "C", "C", "C", "C", "C", "C", "C", "Si", "Si", "Si", "Si", "Si", "Si", "Si", "Si", "Si", "C", "C", "C", "C", "C", "C", "C", "C", "C", "Si", "Si", "Si", "Si", "Si", "Si", "Si", "Si", "Si", "C", "C", "C", "C", "C", "C", "C", "C", "C", "Si", "Si", "Si", "Si", "Si", "Si", "Si", "Si", "Si", "C", "C", "C", "C", "C", "C", "C", "C", "C", "Si", "Si", "Si", "Si", "Si", "Si", "Si", "Si", "Si", "C", "C", "C", "C", "C", "C", "C", "C", "C", "Si", "Si", "Si", "Si", "Si", "Si", "Si", "Si", "Si", "C", "C", "C", "C", "C", "C", "C", "C", "C", "Si", "Si", "Si", "Si", "Si", "Si", "Si", "Si", "Si", "H", "C", "C", "C", "C", "C", "C", "C", "H", "Hf", "Hf", "Hf", "Hf", "Hf", "Hf", "Hf", "Hf", "H", "H", "H", "H", "H", "H", "H", "H", "H", "H", "H", "H", "H", "H", "H", "Hf", "Hf", "Hf", "Hf", "Hf", "Hf", "Hf", "Hf", "H", "H", "H", "H", "H", "H", "H", "H", "H", "H", "H", "H", "H", "H", "H", "H", "Hf", "Hf", "Hf", "Hf", "Hf", "Hf", "Hf", "Hf", "H", "H", "H", "H", "H", "H", "H", "H", "H", "H", "H", "H", "H", "H", "H", "H"], "cartesian_positions_angstrom": [[6.638, -1.619, -14.906], [1.352, -5.703, -14.915], [7.314, -4.633, -14.857], [3.407, -0.706, -14.839], [3.936, -3.74, -14.821], [4.558, -6.653, -14.807], [-1.448, -7.588, -14.728], [0.671, -2.671, -14.788], [1.494, -0.962, -14.19], [2.036, -4.012, -14.253], [2.692, -6.994, -14.149], [-0.503, -5.885, -14.122], [4.753, -2.045, -14.157], [7.981, -2.888, -14.109], [7.44, 0.038, -14.114], [5.458, -4.988, -14.089], [1.466, -5.789, -13.014], [6.44, -1.567, -12.942], [3.522, -3.646, -12.879], [3.471, -0.709, -12.847], [0.672, -2.668, -12.803], [-1.242, -7.378, -12.724], [4.589, -6.624, -12.802], [6.15, -3.559, -12.421], [1.55, -0.937, -12.243], [-0.203, -5.617, -12.128], [6.087, -5.492, -12.126], [7.85, -2.663, -12.096], [4.692, -2.28, -12.16], [3.093, -5.462, -12.015], [4.588, -4.43, -10.442], [1.526, -4.523, -10.457], [0.025, -1.756, -10.443], [3.064, -1.761, -10.449], [7.711, -4.433, -10.454], [6.167, -1.802, -10.416], [-0.006, -7.159, -10.395], [3.081, -7.055, -10.378], [6.129, -7.036, -10.369], [7.691, -0.81, -9.824], [3.03, -3.546, -9.808], [4.624, -0.817, -9.785], [0.063, -3.566, -9.789], [6.144, -3.562, -9.759], [7.67, -6.265, -9.741], [1.532, -6.272, -9.721], [4.612, -6.24, -9.698], [1.538, -0.894, -9.659], [7.692, -0.878, -7.905], [3.067, -3.558, -7.899], [0.007, -3.556, -7.895], [4.618, -0.886, -7.888], [6.155, -3.564, -7.882], [7.701, -6.206, -7.858], [1.531, -6.222, -7.841], [4.612, -6.201, -7.831], [1.542, -0.895, -7.824], [7.696, -2.656, -7.265], [4.61, -2.667, -7.259], [4.619, -7.994, -7.238], [3.07, -5.323, -7.225], [0.0, -5.326, -7.226], [1.539, -2.679, -7.228], [7.681, -7.989, -7.229], [6.158, -5.326, -7.222], [3.089, 0.0, -7.215], [-0.0, -5.326, -5.34], [3.074, -5.325, -5.339], [1.538, -2.669, -5.343], [-0.002, 0.002, -5.343], [6.156, -5.327, -5.338], [4.614, -2.666, -5.36], [1.542, -7.995, -5.335], [7.694, -2.662, -5.363], [4.616, -7.995, -5.348], [7.692, -6.215, -4.711], [1.538, -6.214, -4.711], [-0.003, -3.552, -4.714], [7.691, -0.889, -4.717], [4.615, -6.216, -4.715], [3.078, -3.552, -4.713], [1.538, -0.89, -4.714], [6.155, -3.549, -4.72], [4.618, -0.891, -4.715], [7.692, -6.217, -2.831], [1.538, -6.217, -2.831], [0.0, -3.553, -2.831], [7.692, -0.888, -2.831], [4.615, -6.217, -2.831], [3.077, -3.553, -2.831], [1.538, -0.888, -2.831], [6.153, -3.553, -2.831], [4.615, -0.888, -2.831], [6.153, -7.105, -2.204], [0.0, -7.105, -2.204], [7.692, -4.441, -2.204], [6.153, -1.776, -2.204], [3.077, -7.105, -2.204], [1.538, -4.441, -2.204], [0.0, -1.776, -2.204], [4.615, -4.441, -2.204], [3.077, -1.776, -2.204], [6.153, -7.105, -0.317], [0.0, -7.105, -0.317], [7.692, -4.441, -0.317], [6.153, -1.776, -0.317], [3.077, -7.105, -0.317], [1.538, -4.441, -0.317], [0.0, -1.776, -0.317], [4.615, -4.441, -0.317], [3.077, -1.776, -0.317], [0.0, -5.329, 0.314], [3.077, -5.329, 0.314], [1.538, -2.664, 0.314], [0.0, 0.0, 0.314], [6.153, -5.329, 0.314], [4.615, -2.664, 0.314], [1.538, -7.993, 0.314], [7.692, -2.664, 0.314], [4.615, -7.993, 0.314], [0.0, -5.329, 2.206], [3.077, -5.329, 2.206], [1.538, -2.664, 2.206], [0.0, 0.0, 2.206], [6.153, -5.329, 2.206], [4.615, -2.664, 2.206], [1.538, -7.993, 2.206], [7.692, -2.664, 2.206], [4.615, -7.993, 2.206], [6.153, -7.105, 2.831], [0.0, -7.105, 2.831], [7.692, -4.441, 2.831], [6.153, -1.776, 2.831], [3.077, -7.105, 2.831], [1.538, -4.441, 2.831], [0.0, -1.776, 2.831], [4.615, -4.441, 2.831], [3.077, -1.776, 2.831], [6.17, -7.092, 4.702], [0.001, -7.101, 4.714], [7.709, -4.436, 4.705], [6.143, -1.762, 4.695], [3.083, -7.115, 4.735], [1.547, -4.453, 4.735], [-0.005, -1.783, 4.698], [4.615, -4.447, 4.703], [3.068, -1.788, 4.744], [7.704, -6.201, 5.361], [1.542, -6.238, 5.373], [0.019, -3.554, 5.355], [7.688, -0.874, 5.305], [4.636, -6.222, 5.355], [3.086, -3.581, 5.387], [1.513, -0.882, 5.341], [6.158, -3.545, 5.274], [4.608, -0.899, 5.39], [6.181, -3.527, 7.104], [4.675, -6.219, 7.227], [1.455, -0.864, 7.206], [7.677, -0.869, 7.15], [1.537, -6.273, 7.266], [7.71, -6.162, 7.269], [0.034, -3.542, 7.289], [3.089, -3.628, 7.314], [4.587, -0.923, 7.319], [7.689, -2.627, 7.679], [6.17, -5.239, 7.856], [2.998, -0.073, 7.895], [4.634, -8.004, 7.947], [4.668, -2.742, 7.86], [1.587, -2.618, 7.864], [0.054, -5.329, 7.945], [7.582, -7.934, 7.895], [3.117, -5.492, 7.952], [7.546, -2.382, 9.165], [3.28, -6.164, 9.703], [6.028, -4.488, 9.661], [5.121, -3.293, 9.657], [1.939, -2.078, 9.684], [2.527, -0.693, 9.726], [7.013, -7.68, 9.704], [0.219, -5.326, 9.785], [-0.347, -2.541, 10.557], [7.558, -5.758, 10.765], [1.575, -6.875, 10.807], [5.008, -7.776, 10.636], [1.11, -3.762, 10.941], [3.85, -2.006, 10.97], [6.956, -2.837, 10.976], [4.292, -4.926, 11.05], [0.556, -0.855, 10.947], [4.602, -0.229, 11.609], [2.33, -5.166, 11.791], [-0.334, -7.122, 11.73], [5.673, -6.215, 11.716], [8.402, -4.112, 11.775], [7.794, -1.123, 11.736], [5.197, -3.198, 11.932], [1.686, -6.863, 12.948], [7.65, -5.852, 12.948], [4.984, -7.868, 12.946], [1.098, -3.842, 13.026], [3.838, -1.882, 13.028], [0.546, -0.868, 13.03], [4.38, -4.896, 13.102], [7.067, -2.843, 13.056], [4.64, -0.15, 13.666], [-0.198, -7.155, 13.705], [2.46, -5.184, 13.737], [5.782, -6.206, 13.72], [1.92, -2.163, 13.729], [-0.783, -4.172, 13.75], [7.887, -1.163, 13.736], [5.205, -3.19, 13.81], [3.87, -6.465, 14.467], [3.288, -3.477, 14.484], [2.739, -0.458, 14.439], [7.164, -7.463, 14.462], [6.582, -4.5, 14.494], [5.996, -1.456, 14.469], [0.592, -5.467, 14.485], [0.036, -2.469, 14.48], [5.857, -6.13, 15.797], [5.271, -3.13, 15.854], [3.167, -8.127, 15.753], [-0.1, -7.116, 15.785], [-0.681, -4.122, 15.815], [7.996, -1.136, 15.803], [2.581, -5.131, 15.817], [2.023, -2.122, 15.795], [3.965, -6.429, 16.513], [3.373, -3.432, 16.539], [2.831, -0.416, 16.502], [7.244, -7.422, 16.508], [6.662, -4.423, 16.529], [6.102, -1.422, 16.504], [0.711, -5.416, 16.538], [0.143, -2.433, 16.544], [2.092, -6.716, 17.264], [1.509, -3.721, 17.31], [0.946, -0.714, 17.239], [5.359, -7.715, 17.242], [4.765, -4.736, 17.25], [4.196, -1.727, 17.196], [8.044, -5.72, 17.216], [7.48, -2.719, 17.254], [4.009, -6.388, 18.554], [3.468, -3.408, 18.563], [2.946, -0.373, 18.543], [7.313, -7.382, 18.582], [6.72, -4.354, 18.572], [6.194, -1.413, 18.504], [0.783, -5.323, 18.59], [0.222, -2.333, 18.571]]}}, {"contact_face": "(100)", "contact_strains_percent": [0.3, -1.4], "area_angstrom2": 73.8, "formula": "C81H81Hf40Si81", "electron_barrier_eV": 1.41, "hole_barrier_eV": 1.5, "interface_energy_J_per_m2": 2.03, "rough_electron_barrier_at_the_opposite_face_eV": 1.6, "k_mesh": [4, 4, 1], "largest_force_eV_per_angstrom": 0.085, "relaxation_settled": true, "thickest_mixed_layer_angstrom": 0.0, "contact_atoms": 121, "contact_atoms_over_3.6_angstrom_from_the_semiconductors": 90, "structure_from_the_learned_potential": {"lattice_angstrom": [[-1.538, -7.993, 0.0], [9.23, 0.0, 0.0], [0.502, -0.156, 37.425]], "species": ["Hf", "H", "Hf", "Hf", "H", "H", "H", "H", "H", "H", "Hf", "Hf", "H", "H", "H", "H", "H", "H", "H", "H", "H", "H", "H", "H", "H", "Hf", "Hf", "Hf", "Hf", "Hf", "C", "C", "C", "C", "C", "C", "C", "C", "C", "Si", "Si", "Si", "Si", "Si", "Si", "Si", "Si", "Si", "C", "C", "C", "C", "C", "C", "C", "C", "C", "Si", "Si", "Si", "Si", "Si", "Si", "Si", "Si", "Si", "C", "C", "C", "C", "C", "C", "C", "C", "C", "Si", "Si", "Si", "Si", "Si", "Si", "Si", "Si", "Si", "C", "C", "C", "C", "C", "C", "C", "C", "C", "Si", "Si", "Si", "Si", "Si", "Si", "Si", "Si", "Si", "C", "C", "C", "C", "C", "C", "C", "C", "C", "Si", "Si", "Si", "Si", "Si", "Si", "Si", "Si", "Si", "C", "C", "C", "C", "C", "C", "C", "C", "C", "Si", "Si", "Si", "Si", "Si", "Si", "Si", "Si", "Si", "C", "C", "C", "C", "C", "C", "C", "C", "C", "Si", "Si", "Si", "Si", "Si", "Si", "Si", "Si", "Si", "C", "C", "C", "C", "C", "C", "C", "C", "C", "Si", "Si", "Si", "Si", "Si", "Si", "Si", "Si", "Si", "C", "C", "C", "C", "C", "C", "C", "C", "C", "Si", "Si", "Si", "Si", "Si", "Si", "Si", "Si", "Si", "H", "Hf", "Hf", "Hf", "Hf", "H", "H", "Hf", "H", "H", "H", "H", "H", "H", "H", "H", "Hf", "Hf", "H", "H", "H", "Hf", "H", "H", "Hf", "H", "H", "Hf", "H", "H", "H", "Hf", "Hf", "Hf", "Hf", "Hf", "H", "H", "H", "H", "H", "H", "H", "H", "H", "H", "Hf", "Hf", "Hf", "Hf", "Hf", "H", "H", "H", "H", "H", "H", "H", "H", "H", "H", "Hf", "Hf", "Hf", "Hf", "Hf", "H", "H", "H", "H", "H", "H", "H", "H", "H", "H", "Hf", "Hf", "Hf", "Hf", "Hf", "H", "H", "H", "H", "H", "H", "H", "H", "H", "H"], "cartesian_positions_angstrom": [[6.399, -4.419, -14.21], [4.043, -7.177, -14.185], [5.211, -1.175, -14.188], [2.435, -5.943, -14.186], [8.041, -5.619, -14.134], [2.029, -7.952, -14.125], [6.803, -2.417, -14.131], [4.774, -3.173, -14.143], [2.812, -3.955, -14.142], [5.999, -6.407, -14.13], [7.633, -7.618, -14.13], [1.164, -2.769, -14.126], [1.605, -0.78, -14.092], [0.762, -4.787, -14.078], [8.737, -1.622, -14.041], [7.511, -4.053, -12.745], [-0.442, -7.164, -12.696], [6.253, -0.758, -12.624], [2.198, -2.26, -12.594], [5.423, -4.774, -12.612], [3.431, -5.484, -12.587], [4.292, -1.564, -12.564], [8.144, -0.076, -12.545], [1.533, -6.325, -12.516], [0.167, -3.258, -12.497], [3.754, -3.499, -12.308], [5.002, -6.76, -12.284], [2.769, -0.266, -12.175], [-0.1, -5.231, -12.1], [7.7, -2.2, -12.089], [3.111, -7.169, -10.476], [1.508, -4.442, -10.463], [0.053, -7.078, -10.447], [3.082, -1.788, -10.434], [7.761, -4.416, -10.423], [6.23, -1.834, -10.377], [4.547, -4.442, -10.375], [-0.085, -1.734, -10.373], [6.067, -7.05, -10.323], [4.682, -0.936, -9.832], [7.658, -6.227, -9.819], [6.156, -3.597, -9.809], [1.606, -6.217, -9.807], [1.465, -0.899, -9.802], [0.021, -3.5, -9.741], [2.998, -3.557, -9.723], [7.663, -0.823, -9.686], [4.543, -6.195, -9.677], [4.627, -0.902, -7.902], [7.7, -6.217, -7.899], [1.535, -0.883, -7.895], [1.556, -6.218, -7.892], [6.157, -3.576, -7.888], [0.008, -3.546, -7.853], [3.057, -3.548, -7.847], [4.59, -6.214, -7.813], [7.685, -0.879, -7.815], [3.088, -0.007, -7.275], [0.008, -5.334, -7.262], [4.623, -2.67, -7.257], [6.159, -5.336, -7.241], [7.684, -2.672, -7.239], [-1.533, -7.984, -7.238], [1.53, -2.65, -7.226], [6.137, -0.007, -7.217], [3.06, -5.323, -7.212], [0.002, -5.332, -5.356], [3.069, -5.325, -5.328], [1.536, -2.656, -5.336], [0.002, 0.003, -5.344], [6.155, -5.334, -5.344], [4.616, -2.669, -5.353], [1.541, -7.996, -5.363], [7.688, -2.669, -5.342], [4.607, -7.995, -5.33], [7.695, -6.216, -4.722], [1.534, -6.221, -4.723], [-0.002, -3.555, -4.724], [7.691, -0.89, -4.722], [4.613, -6.217, -4.718], [3.076, -3.548, -4.718], [1.541, -0.881, -4.721], [6.152, -3.556, -4.722], [4.611, -0.893, -4.722], [7.692, -6.217, -2.831], [1.538, -6.217, -2.831], [0.0, -3.553, -2.831], [7.692, -0.888, -2.831], [4.615, -6.217, -2.831], [3.077, -3.553, -2.831], [1.538, -0.888, -2.831], [6.153, -3.553, -2.831], [4.615, -0.888, -2.831], [6.153, -7.105, -2.204], [0.0, -7.105, -2.204], [7.692, -4.441, -2.204], [6.153, -1.776, -2.204], [3.077, -7.105, -2.204], [1.538, -4.441, -2.204], [0.0, -1.776, -2.204], [4.615, -4.441, -2.204], [3.077, -1.776, -2.204], [6.153, -7.105, -0.317], [0.0, -7.105, -0.317], [7.692, -4.441, -0.317], [6.153, -1.776, -0.317], [3.077, -7.105, -0.317], [1.538, -4.441, -0.317], [0.0, -1.776, -0.317], [4.615, -4.441, -0.317], [3.077, -1.776, -0.317], [0.0, -5.329, 0.314], [3.077, -5.329, 0.314], [1.538, -2.664, 0.314], [0.0, 0.0, 0.314], [6.153, -5.329, 0.314], [4.615, -2.664, 0.314], [1.538, -7.993, 0.314], [7.692, -2.664, 0.314], [4.615, -7.993, 0.314], [0.0, -5.329, 2.206], [3.077, -5.329, 2.206], [1.538, -2.664, 2.206], [0.0, 0.0, 2.206], [6.153, -5.329, 2.206], [4.615, -2.664, 2.206], [1.538, -7.993, 2.206], [7.692, -2.664, 2.206], [4.615, -7.993, 2.206], [6.153, -7.105, 2.831], [0.0, -7.105, 2.831], [7.692, -4.441, 2.831], [6.153, -1.776, 2.831], [3.077, -7.105, 2.831], [1.538, -4.441, 2.831], [0.0, -1.776, 2.831], [4.615, -4.441, 2.831], [3.077, -1.776, 2.831], [6.154, -7.103, 4.721], [-0.003, -7.108, 4.728], [7.692, -4.443, 4.725], [6.157, -1.775, 4.721], [3.078, -7.104, 4.721], [1.537, -4.443, 4.722], [-0.001, -1.777, 4.722], [4.615, -4.436, 4.723], [3.074, -1.773, 4.725], [7.688, -6.219, 5.355], [1.538, -6.221, 5.345], [0.0, -3.552, 5.346], [7.695, -0.884, 5.348], [4.618, -6.212, 5.344], [3.072, -3.55, 5.346], [1.532, -0.892, 5.355], [6.156, -3.551, 5.349], [4.619, -0.888, 5.342], [4.626, -0.89, 7.226], [0.0, -3.55, 7.236], [7.699, -0.876, 7.239], [1.537, -6.226, 7.24], [4.62, -6.205, 7.234], [6.16, -3.545, 7.242], [3.067, -3.55, 7.241], [1.524, -0.897, 7.259], [7.684, -6.218, 7.258], [3.082, -0.028, 7.844], [-0.007, -5.321, 7.847], [3.084, -5.328, 7.842], [4.614, -2.665, 7.856], [4.623, -7.982, 7.862], [7.7, -2.648, 7.869], [1.528, -2.676, 7.888], [6.149, -5.314, 7.881], [9.223, 0.003, 7.902], [3.085, -0.052, 9.739], [4.627, -7.961, 9.74], [0.001, -5.327, 9.748], [4.601, -2.679, 9.746], [7.712, -2.629, 9.755], [3.072, -5.337, 9.748], [1.512, -2.689, 9.808], [6.143, -5.301, 9.804], [7.675, -7.986, 9.84], [1.531, -6.262, 10.208], [6.17, -3.484, 10.391], [7.695, -6.177, 10.394], [1.547, -0.906, 10.398], [4.654, -0.904, 10.412], [3.079, -3.572, 10.407], [4.6, -6.202, 10.441], [-0.05, -3.576, 10.464], [7.642, -0.874, 10.475], [1.456, -6.44, 11.735], [1.688, -2.847, 12.625], [-1.2, -7.806, 12.645], [6.898, -4.643, 12.763], [3.028, -5.988, 12.797], [0.01, -1.776, 12.833], [6.44, -6.598, 12.901], [5.727, -1.386, 12.897], [1.359, -4.852, 12.905], [7.308, -2.632, 12.93], [-0.683, -5.811, 12.928], [5.279, -3.365, 12.982], [4.534, -7.363, 12.973], [2.057, -0.886, 12.982], [4.139, -0.05, 12.995], [3.328, -4.039, 13.022], [0.318, -5.33, 14.542], [8.33, -2.162, 14.55], [7.901, -4.146, 14.538], [0.747, -3.337, 14.521], [-0.115, -7.318, 14.529], [3.069, -0.506, 14.58], [1.962, -6.513, 14.568], [8.716, -0.156, 14.554], [5.54, -6.943, 14.598], [5.934, -4.937, 14.593], [2.675, -2.506, 14.582], [4.311, -3.702, 14.63], [3.941, -5.708, 14.621], [4.7, -1.715, 14.63], [6.713, -0.93, 14.644], [6.941, -4.524, 16.314], [-1.075, -7.722, 16.29], [2.918, -6.124, 16.325], [1.682, -2.927, 16.297], [5.703, -1.323, 16.352], [-0.669, -5.732, 16.304], [2.078, -0.934, 16.331], [4.547, -7.323, 16.351], [3.303, -4.128, 16.359], [7.336, -2.528, 16.321], [5.323, -3.316, 16.375], [6.541, -6.512, 16.339], [1.296, -4.921, 16.318], [0.066, -1.721, 16.313], [4.073, -0.121, 16.353], [4.3, -3.732, 18.07], [5.548, -6.919, 18.062], [0.307, -5.331, 18.053], [8.32, -2.123, 18.06], [3.062, -0.541, 18.066], [5.939, -4.924, 18.048], [8.715, -0.128, 18.046], [1.925, -6.54, 18.053], [0.708, -3.336, 18.05], [4.693, -1.736, 18.068], [2.668, -2.532, 18.057], [3.914, -5.724, 18.061], [7.923, -4.114, 18.05], [6.696, -0.918, 18.072], [-0.095, -7.322, 18.048], [1.682, -2.94, 19.795], [2.911, -6.141, 19.78], [6.931, -4.528, 19.774], [5.69, -1.337, 19.785], [-1.075, -7.73, 19.791], [3.307, -4.144, 19.794], [4.545, -7.334, 19.784], [-0.673, -5.736, 19.798], [7.329, -2.532, 19.799], [2.084, -0.946, 19.809], [0.064, -1.73, 19.81], [1.289, -4.933, 19.802], [5.3, -3.327, 19.795], [4.056, -0.139, 19.805], [6.536, -6.521, 19.79], [8.312, -2.152, 21.568], [0.308, -5.35, 21.564], [4.294, -3.728, 21.527], [3.064, -0.543, 21.563], [5.534, -6.944, 21.522], [0.7, -3.357, 21.529], [1.93, -6.544, 21.513], [5.905, -4.947, 21.463], [4.689, -1.74, 21.5], [8.695, -0.157, 21.508], [6.695, -0.94, 21.49], [7.924, -4.14, 21.493], [2.666, -2.532, 21.534], [-0.093, -7.336, 21.528], [3.916, -5.725, 21.486]]}, "structure_relaxed_in_r2scan": {"lattice_angstrom": [[-1.538, -7.993, 0.0], [9.23, 0.0, 0.0], [0.557, -0.129, 37.631]], "species": ["Hf", "H", "Hf", "Hf", "H", "H", "H", "H", "H", "H", "Hf", "Hf", "H", "H", "H", "H", "H", "H", "H", "H", "H", "H", "H", "H", "H", "Hf", "Hf", "Hf", "Hf", "Hf", "C", "C", "C", "C", "C", "C", "C", "C", "C", "Si", "Si", "Si", "Si", "Si", "Si", "Si", "Si", "Si", "C", "C", "C", "C", "C", "C", "C", "C", "C", "Si", "Si", "Si", "Si", "Si", "Si", "Si", "Si", "Si", "C", "C", "C", "C", "C", "C", "C", "C", "C", "Si", "Si", "Si", "Si", "Si", "Si", "Si", "Si", "Si", "C", "C", "C", "C", "C", "C", "C", "C", "C", "Si", "Si", "Si", "Si", "Si", "Si", "Si", "Si", "Si", "C", "C", "C", "C", "C", "C", "C", "C", "C", "Si", "Si", "Si", "Si", "Si", "Si", "Si", "Si", "Si", "C", "C", "C", "C", "C", "C", "C", "C", "C", "Si", "Si", "Si", "Si", "Si", "Si", "Si", "Si", "Si", "C", "C", "C", "C", "C", "C", "C", "C", "C", "Si", "Si", "Si", "Si", "Si", "Si", "Si", "Si", "Si", "C", "C", "C", "C", "C", "C", "C", "C", "C", "Si", "Si", "Si", "Si", "Si", "Si", "Si", "Si", "Si", "C", "C", "C", "C", "C", "C", "C", "C", "C", "Si", "Si", "Si", "Si", "Si", "Si", "Si", "Si", "Si", "H", "Hf", "Hf", "Hf", "Hf", "H", "H", "Hf", "H", "H", "H", "H", "H", "H", "H", "H", "Hf", "Hf", "H", "H", "H", "Hf", "H", "H", "Hf", "H", "H", "Hf", "H", "H", "H", "Hf", "Hf", "Hf", "Hf", "Hf", "H", "H", "H", "H", "H", "H", "H", "H", "H", "H", "Hf", "Hf", "Hf", "Hf", "Hf", "H", "H", "H", "H", "H", "H", "H", "H", "H", "H", "Hf", "Hf", "Hf", "Hf", "Hf", "H", "H", "H", "H", "H", "H", "H", "H", "H", "H", "Hf", "Hf", "Hf", "Hf", "Hf", "H", "H", "H", "H", "H", "H", "H", "H", "H", "H"], "cartesian_positions_angstrom": [[6.39, -4.411, -14.238], [4.037, -7.174, -14.257], [5.192, -1.18, -14.256], [2.436, -5.942, -14.235], [8.045, -5.591, -14.218], [2.017, -7.955, -14.218], [6.801, -2.399, -14.232], [4.766, -3.185, -14.238], [2.822, -3.946, -14.197], [5.996, -6.41, -14.211], [7.646, -7.59, -14.202], [1.18, -2.759, -14.198], [1.609, -0.764, -14.169], [0.767, -4.77, -14.156], [8.76, -1.601, -14.17], [7.49, -4.009, -12.754], [-0.494, -7.17, -12.706], [6.218, -0.749, -12.672], [2.182, -2.28, -12.637], [5.432, -4.799, -12.638], [3.41, -5.483, -12.623], [4.259, -1.565, -12.646], [8.154, -0.071, -12.604], [1.492, -6.332, -12.596], [0.165, -3.226, -12.559], [3.792, -3.502, -12.327], [4.967, -6.764, -12.289], [2.729, -0.283, -12.23], [-0.124, -5.202, -12.111], [7.692, -2.125, -12.12], [3.118, -7.152, -10.459], [1.49, -4.447, -10.438], [0.057, -7.08, -10.462], [3.088, -1.784, -10.462], [7.758, -4.421, -10.424], [6.231, -1.819, -10.388], [4.554, -4.443, -10.394], [-0.087, -1.743, -10.363], [6.07, -7.066, -10.335], [4.68, -0.92, -9.83], [7.662, -6.234, -9.824], [6.164, -3.585, -9.815], [1.602, -6.219, -9.798], [1.47, -0.902, -9.811], [0.009, -3.508, -9.726], [2.991, -3.561, -9.741], [7.666, -0.83, -9.672], [4.552, -6.197, -9.678], [4.627, -0.902, -7.903], [7.702, -6.219, -7.906], [1.538, -0.885, -7.905], [1.557, -6.222, -7.887], [6.158, -3.574, -7.894], [0.004, -3.546, -7.844], [3.06, -3.546, -7.864], [4.594, -6.208, -7.816], [7.684, -0.876, -7.809], [3.089, -0.008, -7.271], [0.01, -5.335, -7.258], [4.624, -2.669, -7.261], [6.162, -5.332, -7.244], [7.683, -2.671, -7.234], [-1.53, -7.985, -7.241], [1.533, -2.652, -7.231], [6.137, -0.003, -7.217], [3.062, -5.322, -7.217], [0.002, -5.333, -5.355], [3.071, -5.323, -5.332], [1.538, -2.656, -5.34], [0.006, 0.003, -5.345], [6.159, -5.333, -5.346], [4.616, -2.669, -5.356], [1.542, -7.997, -5.361], [7.688, -2.668, -5.34], [4.607, -7.992, -5.331], [7.696, -6.217, -4.72], [1.536, -6.221, -4.723], [-0.0, -3.555, -4.723], [7.691, -0.888, -4.722], [4.614, -6.215, -4.718], [3.077, -3.548, -4.719], [1.543, -0.883, -4.72], [6.152, -3.555, -4.721], [4.612, -0.892, -4.722], [7.692, -6.217, -2.831], [1.538, -6.217, -2.831], [0.0, -3.553, -2.831], [7.692, -0.888, -2.831], [4.615, -6.217, -2.831], [3.077, -3.553, -2.831], [1.538, -0.888, -2.831], [6.153, -3.553, -2.831], [4.615, -0.888, -2.831], [6.153, -7.105, -2.204], [0.0, -7.105, -2.204], [7.692, -4.441, -2.204], [6.153, -1.776, -2.204], [3.077, -7.105, -2.204], [1.538, -4.441, -2.204], [0.0, -1.776, -2.204], [4.615, -4.441, -2.204], [3.077, -1.776, -2.204], [6.153, -7.105, -0.317], [0.0, -7.105, -0.317], [7.692, -4.441, -0.317], [6.153, -1.776, -0.317], [3.077, -7.105, -0.317], [1.538, -4.441, -0.317], [0.0, -1.776, -0.317], [4.615, -4.441, -0.317], [3.077, -1.776, -0.317], [0.0, -5.329, 0.314], [3.077, -5.329, 0.314], [1.538, -2.664, 0.314], [0.0, 0.0, 0.314], [6.153, -5.329, 0.314], [4.615, -2.664, 0.314], [1.538, -7.993, 0.314], [7.692, -2.664, 0.314], [4.615, -7.993, 0.314], [0.0, -5.329, 2.206], [3.077, -5.329, 2.206], [1.538, -2.664, 2.206], [0.0, 0.0, 2.206], [6.153, -5.329, 2.206], [4.615, -2.664, 2.206], [1.538, -7.993, 2.206], [7.692, -2.664, 2.206], [4.615, -7.993, 2.206], [6.153, -7.105, 2.831], [0.0, -7.105, 2.831], [7.692, -4.441, 2.831], [6.153, -1.776, 2.831], [3.077, -7.105, 2.831], [1.538, -4.441, 2.831], [0.0, -1.776, 2.831], [4.615, -4.441, 2.831], [3.077, -1.776, 2.831], [6.152, -7.107, 4.716], [-0.009, -7.111, 4.724], [7.691, -4.446, 4.725], [6.155, -1.778, 4.722], [3.072, -7.109, 4.717], [1.534, -4.446, 4.719], [-0.003, -1.78, 4.722], [4.613, -4.435, 4.716], [3.07, -1.772, 4.721], [7.683, -6.222, 5.36], [1.53, -6.227, 5.346], [-0.002, -3.557, 5.352], [7.693, -0.887, 5.353], [4.614, -6.214, 5.334], [3.07, -3.548, 5.341], [1.527, -0.892, 5.361], [6.154, -3.554, 5.356], [4.614, -0.892, 5.35], [4.616, -0.9, 7.237], [-0.0, -3.558, 7.245], [7.697, -0.883, 7.243], [1.524, -6.238, 7.233], [4.612, -6.211, 7.208], [6.157, -3.552, 7.246], [3.069, -3.546, 7.226], [1.523, -0.894, 7.272], [7.679, -6.221, 7.264], [3.082, -0.03, 7.88], [-0.009, -5.332, 7.872], [3.071, -5.332, 7.813], [4.614, -2.677, 7.883], [4.616, -7.982, 7.858], [7.698, -2.656, 7.885], [1.532, -2.678, 7.882], [6.131, -5.325, 7.888], [9.214, 0.003, 7.915], [3.086, -0.046, 9.788], [4.613, -7.966, 9.714], [-0.006, -5.336, 9.774], [4.608, -2.692, 9.778], [7.713, -2.645, 9.765], [3.049, -5.336, 9.675], [1.527, -2.685, 9.809], [6.104, -5.318, 9.794], [7.668, -7.981, 9.878], [1.545, -6.246, 10.244], [6.182, -3.514, 10.446], [7.657, -6.15, 10.442], [1.541, -0.911, 10.423], [4.679, -0.911, 10.461], [3.08, -3.606, 10.4], [4.537, -6.222, 10.457], [-0.029, -3.571, 10.482], [7.608, -0.888, 10.492], [1.556, -6.362, 11.767], [1.693, -2.859, 12.686], [-1.262, -7.826, 12.707], [6.938, -4.6, 12.906], [3.131, -5.977, 12.916], [0.038, -1.772, 12.958], [6.494, -6.53, 13.059], [5.809, -1.324, 12.924], [1.425, -4.85, 13.057], [7.358, -2.616, 13.085], [-0.658, -5.838, 13.032], [5.354, -3.303, 13.094], [4.608, -7.323, 13.132], [2.043, -0.872, 13.034], [4.18, -0.027, 13.075], [3.356, -4.016, 13.095], [0.341, -5.369, 14.636], [8.38, -2.138, 14.676], [7.962, -4.139, 14.644], [0.773, -3.344, 14.627], [-0.091, -7.347, 14.624], [3.086, -0.517, 14.631], [1.989, -6.522, 14.661], [8.767, -0.136, 14.675], [5.611, -6.902, 14.735], [5.995, -4.895, 14.732], [2.696, -2.517, 14.667], [4.36, -3.673, 14.707], [3.99, -5.688, 14.758], [4.753, -1.686, 14.691], [6.766, -0.91, 14.753], [7.006, -4.5, 16.444], [-1.013, -7.713, 16.418], [2.935, -6.123, 16.432], [1.718, -2.926, 16.41], [5.746, -1.311, 16.439], [-0.629, -5.723, 16.429], [2.125, -0.943, 16.424], [4.579, -7.308, 16.474], [3.34, -4.131, 16.451], [7.372, -2.508, 16.452], [5.37, -3.309, 16.47], [6.604, -6.491, 16.479], [1.336, -4.916, 16.422], [0.123, -1.706, 16.441], [4.112, -0.125, 16.432], [4.345, -3.724, 18.172], [5.597, -6.899, 18.183], [0.352, -5.318, 18.175], [8.376, -2.1, 18.178], [3.108, -0.537, 18.159], [5.983, -4.907, 18.169], [8.754, -0.109, 18.173], [1.961, -6.538, 18.17], [0.746, -3.326, 18.172], [4.736, -1.733, 18.168], [2.721, -2.528, 18.164], [3.957, -5.714, 18.169], [7.98, -4.093, 18.184], [6.745, -0.901, 18.176], [-0.035, -7.31, 18.173], [1.733, -2.918, 19.917], [2.953, -6.124, 19.909], [6.98, -4.501, 19.919], [5.734, -1.32, 19.904], [-1.017, -7.699, 19.921], [3.347, -4.134, 19.904], [4.587, -7.321, 19.907], [-0.63, -5.708, 19.925], [7.37, -2.511, 19.914], [2.13, -0.927, 19.915], [0.122, -1.7, 19.924], [1.34, -4.907, 19.92], [5.344, -3.308, 19.907], [4.106, -0.118, 19.912], [6.589, -6.494, 19.916], [8.368, -2.118, 21.68], [0.361, -5.306, 21.688], [4.331, -3.71, 21.649], [3.115, -0.508, 21.666], [5.591, -6.915, 21.658], [0.743, -3.322, 21.653], [1.974, -6.516, 21.643], [5.953, -4.917, 21.61], [4.731, -1.72, 21.62], [8.74, -0.123, 21.635], [6.748, -0.91, 21.606], [7.975, -4.105, 21.633], [2.722, -2.498, 21.65], [-0.033, -7.295, 21.653], [3.966, -5.704, 21.613]]}}, {"contact_face": "(100)", "contact_strains_percent": [0.5, -4.3], "area_angstrom2": 57.4, "formula": "C63H66Hf32Si63", "electron_barrier_eV": 1.47, "hole_barrier_eV": 1.44, "interface_energy_J_per_m2": 2.01, "rough_electron_barrier_at_the_opposite_face_eV": 1.61, "k_mesh": [6, 4, 1], "largest_force_eV_per_angstrom": 0.1, "relaxation_settled": true, "thickest_mixed_layer_angstrom": 0.0, "contact_atoms": 98, "contact_atoms_over_3.6_angstrom_from_the_semiconductors": 72, "structure_from_the_learned_potential": {"lattice_angstrom": [[0.0, 5.329, 0.0], [-10.768, -2.664, 0.0], [3.731, -1.362, 37.818]], "species": ["H", "H", "H", "H", "Hf", "Hf", "H", "Hf", "H", "Hf", "H", "H", "H", "H", "H", "H", "H", "H", "Hf", "H", "H", "Hf", "Hf", "Hf", "C", "C", "C", "C", "C", "C", "C", "Si", "Si", "Si", "Si", "Si", "Si", "Si", "C", "C", "C", "C", "C", "C", "C", "Si", "Si", "Si", "Si", "Si", "Si", "Si", "C", "C", "C", "C", "C", "C", "C", "Si", "Si", "Si", "Si", "Si", "Si", "Si", "C", "C", "C", "C", "C", "C", "C", "Si", "Si", "Si", "Si", "Si", "Si", "Si", "C", "C", "C", "C", "C", "C", "C", "Si", "Si", "Si", "Si", "Si", "Si", "Si", "C", "C", "C", "C", "C", "C", "C", "Si", "Si", "Si", "Si", "Si", "Si", "Si", "C", "C", "C", "C", "C", "C", "C", "Si", "Si", "Si", "Si", "Si", "Si", "Si", "C", "C", "C", "C", "C", "C", "C", "Si", "Si", "Si", "Si", "Si", "Si", "Si", "C", "C", "C", "C", "C", "C", "C", "Si", "Si", "Si", "Si", "Si", "Si", "Si", "H", "H", "Hf", "Hf", "Hf", "H", "H", "H", "H", "H", "H", "H", "Hf", "H", "H", "Hf", "H", "H", "Hf", "Hf", "Hf", "H", "H", "H", "H", "H", "H", "H", "H", "H", "Hf", "Hf", "Hf", "Hf", "H", "H", "H", "H", "H", "H", "H", "H", "Hf", "Hf", "Hf", "Hf", "H", "H", "H", "H", "H", "H", "H", "H", "Hf", "Hf", "Hf", "Hf", "H", "H", "H", "H", "H", "H", "H", "H", "Hf", "Hf", "Hf", "Hf", "H", "H", "H", "H"], "cartesian_positions_angstrom": [[-10.135, -0.732, -14.315], [-7.387, 1.183, -14.258], [-3.37, 1.652, -14.249], [-8.703, 2.958, -14.295], [-4.013, -0.223, -14.268], [-6.7, 3.044, -14.263], [-2.004, -0.078, -14.197], [-9.397, 1.102, -14.255], [-6.055, -0.38, -14.21], [-1.388, 1.818, -14.212], [-4.684, 3.182, -14.183], [-0.675, 3.697, -14.165], [-4.7, 0.821, -12.862], [-8.561, 0.245, -12.719], [-0.638, 0.977, -12.633], [-2.192, 2.627, -12.613], [-7.402, -1.512, -12.636], [-10.08, 1.915, -12.623], [-9.398, -1.538, -12.589], [-3.396, 4.451, -12.58], [-6.187, 2.119, -12.568], [-1.379, 4.459, -12.195], [-4.293, 2.676, -12.116], [-6.364, 0.108, -12.036], [-4.672, 0.984, -10.446], [-6.063, 3.669, -10.436], [-0.093, 3.521, -10.416], [-9.238, -1.78, -10.414], [-3.044, 3.528, -10.385], [-7.654, 0.898, -10.392], [-1.564, 0.728, -10.355], [-9.26, 1.742, -9.892], [-0.054, 1.733, -9.833], [-3.03, 1.706, -9.779], [-4.555, -0.804, -9.767], [-7.716, -0.886, -9.776], [-6.183, 1.88, -9.76], [-1.539, 4.377, -9.594], [-9.238, 1.765, -7.922], [-0.01, 1.76, -7.89], [-3.08, 1.768, -7.869], [-4.6, -0.857, -7.871], [-7.686, -0.89, -7.882], [-6.155, 1.81, -7.87], [-1.546, 4.415, -7.758], [-9.243, -0.0, -7.273], [-6.156, 0.017, -7.258], [-4.61, 2.682, -7.251], [-7.714, 2.662, -7.258], [-10.749, 2.659, -7.241], [-1.533, 2.629, -7.212], [-3.079, 0.009, -7.201], [-9.233, -0.0, -5.36], [-6.156, 0.006, -5.355], [-7.698, 2.665, -5.354], [-3.081, 0.003, -5.321], [-4.614, 2.671, -5.35], [0.007, -0.003, -5.341], [-1.539, 2.65, -5.325], [0.006, 1.77, -4.72], [-7.696, -0.886, -4.732], [-9.229, 1.772, -4.725], [-4.621, -0.885, -4.72], [-6.157, 1.781, -4.73], [-1.534, 4.437, -4.721], [-3.08, 1.778, -4.712], [0.0, 1.776, -2.831], [-7.692, -0.888, -2.831], [-9.23, 1.776, -2.831], [-4.615, -0.888, -2.831], [-6.153, 1.776, -2.831], [-1.538, 4.441, -2.831], [-3.077, 1.776, -2.831], [-1.538, 0.888, -2.204], [-9.23, -1.776, -2.204], [0.0, 3.553, -2.204], [-6.153, 3.553, -2.204], [-7.692, 0.888, -2.204], [-3.077, 3.553, -2.204], [-4.615, 0.888, -2.204], [-1.538, 0.888, -0.317], [-9.23, -1.776, -0.317], [0.0, 3.553, -0.317], [-6.153, 3.553, -0.317], [-7.692, 0.888, -0.317], [-3.077, 3.553, -0.317], [-4.615, 0.888, -0.317], [-9.23, 0.0, 0.314], [-6.153, 0.0, 0.314], [-7.692, 2.664, 0.314], [-3.077, 0.0, 0.314], [-4.615, 2.664, 0.314], [0.0, 0.0, 0.314], [-1.538, 2.664, 0.314], [-9.23, 0.0, 2.206], [-6.153, 0.0, 2.206], [-7.692, 2.664, 2.206], [-3.077, 0.0, 2.206], [-4.615, 2.664, 2.206], [0.0, 0.0, 2.206], [-1.538, 2.664, 2.206], [-1.538, 0.888, 2.831], [-9.23, -1.776, 2.831], [0.0, 3.553, 2.831], [-6.153, 3.553, 2.831], [-7.692, 0.888, 2.831], [-3.077, 3.553, 2.831], [-4.615, 0.888, 2.831], [-1.54, 0.893, 4.717], [-9.227, -1.772, 4.72], [0.001, 3.559, 4.718], [-6.15, 3.549, 4.729], [-7.692, 0.886, 4.725], [-3.079, 3.552, 4.724], [-4.62, 0.884, 4.728], [-0.0, 1.783, 5.337], [-7.687, -0.893, 5.349], [-9.227, 1.782, 5.342], [-4.614, -0.891, 5.361], [-6.158, 1.772, 5.356], [-1.54, 4.446, 5.338], [-3.081, 1.774, 5.346], [-1.537, 4.449, 7.221], [-10.766, -0.873, 7.222], [-3.083, 1.771, 7.234], [-9.227, 1.789, 7.234], [-7.684, -0.896, 7.249], [-6.166, 1.769, 7.26], [-4.612, -0.895, 7.269], [-9.218, 0.013, 7.838], [-0.005, 0.013, 7.839], [-1.55, 2.676, 7.844], [-4.619, 2.638, 7.879], [-6.157, -0.003, 7.878], [-3.056, 0.002, 7.882], [-7.701, 2.663, 7.896], [-1.556, 2.677, 9.719], [-9.202, 0.025, 9.726], [-0.014, 0.045, 9.725], [-4.629, 2.618, 9.786], [-3.046, -0.015, 9.796], [-6.152, -0.019, 9.805], [-7.71, 2.655, 9.829], [-10.765, -0.83, 10.241], [-4.585, -0.926, 10.255], [-9.308, 1.785, 10.396], [-7.706, -0.882, 10.435], [-1.487, 4.427, 10.46], [-6.172, 1.754, 10.471], [-3.052, 1.764, 10.475], [-10.632, -0.632, 11.756], [-4.601, -1.048, 11.785], [-8.123, 2.777, 12.682], [-5.953, 0.022, 12.74], [-0.262, 3.703, 12.952], [-6.249, 3.359, 13.034], [-9.028, 1.022, 13.054], [-10.233, -2.438, 13.057], [-5.012, 1.754, 13.071], [-2.313, 3.642, 13.143], [-1.04, 1.852, 13.174], [-3.827, -0.021, 13.203], [-3.02, 1.79, 13.266], [-7.758, -0.594, 13.217], [-7.748, 2.271, 14.728], [-0.246, 1.005, 14.766], [-0.976, 4.479, 14.759], [-6.366, 0.55, 14.742], [-5.737, 2.469, 14.77], [-3.031, 4.44, 14.808], [-8.398, 0.351, 14.773], [-5.044, -0.989, 14.766], [-9.034, -1.528, 14.756], [-10.402, 0.219, 14.802], [-2.27, 0.937, 14.866], [-3.741, 2.599, 14.896], [-7.717, -0.406, 16.553], [-5.034, 1.632, 16.534], [-10.394, -2.425, 16.552], [-2.322, 3.608, 16.568], [-8.39, 3.046, 16.506], [-5.713, -0.244, 16.512], [-0.311, 3.7, 16.536], [-3.01, 1.742, 16.595], [-9.067, 1.172, 16.551], [-6.388, 3.21, 16.553], [-0.993, 1.826, 16.543], [-3.703, -0.121, 16.582], [-7.721, 2.271, 18.293], [-5.028, -1.048, 18.284], [-10.399, 0.257, 18.295], [-2.316, 0.931, 18.312], [-8.388, 0.394, 18.303], [-5.711, 2.408, 18.295], [-0.301, 1.048, 18.299], [-3.008, 4.396, 18.315], [-9.055, -1.486, 18.286], [-6.378, 0.531, 18.292], [-0.987, 4.507, 18.295], [-3.694, 2.531, 18.322], [-7.714, -0.383, 20.071], [-5.012, 1.608, 20.044], [-10.397, -2.396, 20.061], [-2.314, 3.597, 20.058], [-8.387, 3.068, 20.056], [-5.698, -0.26, 20.043], [-0.301, 3.721, 20.045], [-2.994, 1.727, 20.053], [-9.054, 1.19, 20.065], [-6.374, 3.198, 20.052], [-0.978, 1.848, 20.054], [-3.678, -0.146, 20.068], [-7.704, 2.295, 21.814], [-4.998, -1.059, 21.778], [-10.384, 0.267, 21.782], [-2.302, 0.92, 21.78], [-8.38, 0.422, 21.857], [-5.688, 2.404, 21.79], [-0.296, 1.061, 21.835], [-2.989, 4.384, 21.834], [-9.055, -1.453, 21.803], [-6.373, 0.536, 21.785], [-0.983, 4.52, 21.78], [-3.667, 2.517, 21.796]]}, "structure_relaxed_in_r2scan": {"lattice_angstrom": [[0.0, 5.329, 0.0], [-10.768, -2.664, 0.0], [3.705, -1.398, 37.963]], "species": ["H", "H", "H", "H", "Hf", "Hf", "H", "Hf", "H", "Hf", "H", "H", "H", "H", "H", "H", "H", "H", "Hf", "H", "H", "Hf", "Hf", "Hf", "C", "C", "C", "C", "C", "C", "C", "Si", "Si", "Si", "Si", "Si", "Si", "Si", "C", "C", "C", "C", "C", "C", "C", "Si", "Si", "Si", "Si", "Si", "Si", "Si", "C", "C", "C", "C", "C", "C", "C", "Si", "Si", "Si", "Si", "Si", "Si", "Si", "C", "C", "C", "C", "C", "C", "C", "Si", "Si", "Si", "Si", "Si", "Si", "Si", "C", "C", "C", "C", "C", "C", "C", "Si", "Si", "Si", "Si", "Si", "Si", "Si", "C", "C", "C", "C", "C", "C", "C", "Si", "Si", "Si", "Si", "Si", "Si", "Si", "C", "C", "C", "C", "C", "C", "C", "Si", "Si", "Si", "Si", "Si", "Si", "Si", "C", "C", "C", "C", "C", "C", "C", "Si", "Si", "Si", "Si", "Si", "Si", "Si", "C", "C", "C", "C", "C", "C", "C", "Si", "Si", "Si", "Si", "Si", "Si", "Si", "H", "H", "Hf", "Hf", "Hf", "H", "H", "H", "H", "H", "H", "H", "Hf", "H", "H", "Hf", "H", "H", "Hf", "Hf", "Hf", "H", "H", "H", "H", "H", "H", "H", "H", "H", "Hf", "Hf", "Hf", "Hf", "H", "H", "H", "H", "H", "H", "H", "H", "Hf", "Hf", "Hf", "Hf", "H", "H", "H", "H", "H", "H", "H", "H", "Hf", "Hf", "Hf", "Hf", "H", "H", "H", "H", "H", "H", "H", "H", "Hf", "Hf", "Hf", "Hf", "H", "H", "H", "H"], "cartesian_positions_angstrom": [[-10.139, -0.692, -14.403], [-7.413, 1.261, -14.403], [-3.382, 1.68, -14.305], [-8.719, 3.021, -14.338], [-4.002, -0.212, -14.322], [-6.692, 3.09, -14.294], [-2.007, -0.036, -14.27], [-9.412, 1.157, -14.323], [-6.047, -0.32, -14.289], [-1.394, 1.857, -14.289], [-4.679, 3.211, -14.291], [-0.686, 3.728, -14.286], [-4.616, 0.746, -12.829], [-8.639, 0.328, -12.779], [-0.638, 0.992, -12.713], [-2.124, 2.597, -12.628], [-7.412, -1.464, -12.67], [-10.083, 1.973, -12.695], [-9.403, -1.458, -12.62], [-3.347, 4.427, -12.657], [-6.102, 2.115, -12.656], [-1.331, 4.453, -12.209], [-4.188, 2.614, -12.214], [-6.259, 0.072, -11.914], [-4.669, 0.957, -10.439], [-6.074, 3.647, -10.414], [-0.094, 3.534, -10.412], [-9.24, -1.771, -10.434], [-3.046, 3.513, -10.404], [-7.659, 0.889, -10.398], [-1.561, 0.728, -10.368], [-9.264, 1.752, -9.883], [-0.056, 1.74, -9.831], [-3.027, 1.7, -9.778], [-4.552, -0.848, -9.748], [-7.73, -0.89, -9.759], [-6.174, 1.874, -9.744], [-1.545, 4.379, -9.601], [-9.237, 1.766, -7.925], [-0.012, 1.759, -7.894], [-3.08, 1.763, -7.872], [-4.597, -0.864, -7.863], [-7.689, -0.894, -7.874], [-6.156, 1.803, -7.866], [-1.552, 4.412, -7.769], [-9.246, 0.0, -7.27], [-6.155, 0.011, -7.252], [-4.608, 2.674, -7.242], [-7.713, 2.658, -7.251], [-10.754, 2.656, -7.244], [-1.534, 2.63, -7.214], [-3.078, 0.005, -7.197], [-9.234, -0.001, -5.36], [-6.155, 0.003, -5.354], [-7.698, 2.662, -5.351], [-3.08, 0.002, -5.32], [-4.613, 2.668, -5.346], [0.006, -0.005, -5.344], [-1.539, 2.648, -5.328], [0.004, 1.769, -4.718], [-7.697, -0.888, -4.728], [-9.23, 1.772, -4.722], [-4.62, -0.886, -4.716], [-6.157, 1.779, -4.725], [-1.534, 4.435, -4.719], [-3.078, 1.776, -4.709], [0.0, 1.776, -2.831], [-7.692, -0.888, -2.831], [-9.23, 1.776, -2.831], [-4.615, -0.888, -2.831], [-6.153, 1.776, -2.831], [-1.538, 4.441, -2.831], [-3.077, 1.776, -2.831], [-1.538, 0.888, -2.204], [-9.23, -1.776, -2.204], [0.0, 3.553, -2.204], [-6.153, 3.553, -2.204], [-7.692, 0.888, -2.204], [-3.077, 3.553, -2.204], [-4.615, 0.888, -2.204], [-1.538, 0.888, -0.317], [-9.23, -1.776, -0.317], [0.0, 3.553, -0.317], [-6.153, 3.553, -0.317], [-7.692, 0.888, -0.317], [-3.077, 3.553, -0.317], [-4.615, 0.888, -0.317], [-9.23, 0.0, 0.314], [-6.153, 0.0, 0.314], [-7.692, 2.664, 0.314], [-3.077, 0.0, 0.314], [-4.615, 2.664, 0.314], [0.0, 0.0, 0.314], [-1.538, 2.664, 0.314], [-9.23, 0.0, 2.206], [-6.153, 0.0, 2.206], [-7.692, 2.664, 2.206], [-3.077, 0.0, 2.206], [-4.615, 2.664, 2.206], [0.0, 0.0, 2.206], [-1.538, 2.664, 2.206], [-1.538, 0.888, 2.831], [-9.23, -1.776, 2.831], [0.0, 3.553, 2.831], [-6.153, 3.553, 2.831], [-7.692, 0.888, 2.831], [-3.077, 3.553, 2.831], [-4.615, 0.888, 2.831], [-1.535, 0.888, 4.716], [-9.224, -1.778, 4.714], [0.005, 3.554, 4.713], [-6.146, 3.548, 4.72], [-7.687, 0.884, 4.718], [-3.072, 3.546, 4.72], [-4.613, 0.881, 4.721], [0.007, 1.779, 5.335], [-7.685, -0.895, 5.34], [-9.225, 1.776, 5.338], [-4.605, -0.896, 5.352], [-6.15, 1.771, 5.344], [-1.534, 4.441, 5.339], [-3.075, 1.768, 5.347], [-1.527, 4.44, 7.22], [-10.753, -0.879, 7.213], [-3.074, 1.76, 7.235], [-9.22, 1.778, 7.224], [-7.68, -0.899, 7.228], [-6.151, 1.764, 7.235], [-4.599, -0.906, 7.249], [-9.206, 0.007, 7.85], [0.007, 0.009, 7.84], [-1.537, 2.663, 7.843], [-4.612, 2.632, 7.88], [-6.145, -0.012, 7.846], [-3.049, -0.012, 7.886], [-7.687, 2.656, 7.869], [-1.533, 2.656, 9.707], [-9.187, 0.017, 9.746], [0.011, 0.035, 9.72], [-4.62, 2.611, 9.786], [-3.035, -0.036, 9.803], [-6.134, -0.032, 9.738], [-7.685, 2.643, 9.781], [-10.75, -0.844, 10.247], [-4.59, -0.932, 10.255], [-9.27, 1.794, 10.422], [-7.662, -0.904, 10.428], [-1.461, 4.402, 10.471], [-6.171, 1.72, 10.48], [-3.045, 1.756, 10.486], [-10.651, -0.618, 11.765], [-4.669, -1.043, 11.781], [-8.18, 2.83, 12.837], [-5.952, 0.033, 12.872], [-0.348, 3.782, 12.978], [-6.278, 3.374, 13.146], [-9.096, 1.065, 13.153], [-10.26, -2.384, 13.125], [-5.01, 1.77, 13.148], [-2.39, 3.637, 13.165], [-1.047, 1.9, 13.237], [-3.869, -0.044, 13.244], [-3.021, 1.741, 13.27], [-7.822, -0.507, 13.211], [-7.748, 2.287, 14.842], [-0.264, 1.02, 14.799], [-0.997, 4.502, 14.822], [-6.388, 0.577, 14.852], [-5.74, 2.505, 14.846], [-3.049, 4.445, 14.838], [-8.413, 0.36, 14.832], [-5.053, -0.978, 14.863], [-9.03, -1.519, 14.793], [-10.408, 0.232, 14.812], [-2.291, 0.942, 14.944], [-3.74, 2.597, 14.91], [-7.717, -0.39, 16.628], [-5.038, 1.654, 16.616], [-10.406, -2.418, 16.597], [-2.319, 3.631, 16.608], [-8.401, 3.067, 16.584], [-5.725, -0.22, 16.604], [-0.301, 3.702, 16.578], [-3.026, 1.772, 16.625], [-9.075, 1.195, 16.61], [-6.404, 3.239, 16.635], [-1.005, 1.839, 16.591], [-3.703, -0.1, 16.639], [-7.729, 2.291, 18.37], [-5.027, -1.023, 18.368], [-10.411, 0.26, 18.349], [-2.327, 0.942, 18.354], [-8.408, 0.411, 18.36], [-5.725, 2.439, 18.374], [-0.319, 1.049, 18.344], [-3.01, 4.409, 18.371], [-9.081, -1.465, 18.357], [-6.399, 0.564, 18.375], [-1.003, 4.512, 18.341], [-3.711, 2.547, 18.375], [-7.726, -0.364, 20.127], [-5.018, 1.627, 20.116], [-10.415, -2.392, 20.111], [-2.326, 3.595, 20.109], [-8.412, 3.096, 20.123], [-5.72, -0.236, 20.12], [-0.315, 3.72, 20.111], [-3.006, 1.724, 20.12], [-9.082, 1.213, 20.118], [-6.402, 3.225, 20.121], [-1.0, 1.845, 20.107], [-3.698, -0.143, 20.118], [-7.722, 2.307, 21.875], [-5.02, -1.046, 21.841], [-10.414, 0.258, 21.841], [-2.324, 0.922, 21.86], [-8.418, 0.436, 21.904], [-5.711, 2.425, 21.875], [-0.328, 1.054, 21.9], [-2.999, 4.383, 21.896], [-9.09, -1.438, 21.866], [-6.41, 0.561, 21.847], [-1.004, 4.518, 21.846], [-3.691, 2.516, 21.868]]}}, {"contact_face": "(100)", "contact_strains_percent": [1.7, -5.5], "area_angstrom2": 57.4, "formula": "C63H61Hf32Si64", "electron_barrier_eV": 1.3, "hole_barrier_eV": 1.6, "interface_energy_J_per_m2": 1.94, "rough_electron_barrier_at_the_opposite_face_eV": 1.31, "k_mesh": [4, 4, 1], "largest_force_eV_per_angstrom": 0.123, "relaxation_settled": true, "thickest_mixed_layer_angstrom": 0.0, "contact_atoms": 93, "contact_atoms_over_3.6_angstrom_from_the_semiconductors": 67, "structure_from_the_learned_potential": {"lattice_angstrom": [[-1.538, 7.993, 0.0], [-6.153, -5.329, 0.0], [-2.488, -5.283, 37.609]], "species": ["Hf", "Hf", "H", "H", "Hf", "H", "H", "Hf", "H", "H", "H", "H", "H", "H", "H", "H", "H", "H", "H", "Hf", "Hf", "Hf", "Hf", "C", "C", "C", "C", "C", "C", "C", "Si", "Si", "Si", "Si", "Si", "Si", "Si", "C", "C", "C", "C", "C", "C", "C", "Si", "Si", "Si", "Si", "Si", "Si", "Si", "C", "C", "C", "C", "C", "C", "C", "Si", "Si", "Si", "Si", "Si", "Si", "Si", "C", "C", "C", "C", "C", "C", "C", "Si", "Si", "Si", "Si", "Si", "Si", "Si", "C", "C", "C", "C", "C", "C", "C", "Si", "Si", "Si", "Si", "Si", "Si", "Si", "C", "C", "C", "C", "C", "C", "C", "Si", "Si", "Si", "Si", "Si", "Si", "Si", "C", "C", "C", "C", "C", "C", "C", "Si", "Si", "Si", "Si", "Si", "Si", "Si", "C", "C", "C", "C", "C", "C", "C", "Si", "Si", "Si", "Si", "Si", "Si", "Si", "C", "C", "C", "C", "C", "C", "C", "Si", "Si", "Si", "Si", "Si", "Si", "Si", "Si", "Hf", "Hf", "Hf", "H", "H", "Hf", "H", "H", "H", "H", "Hf", "H", "H", "Hf", "H", "H", "H", "H", "H", "H", "Hf", "Hf", "H", "H", "H", "H", "Hf", "Hf", "Hf", "Hf", "H", "H", "H", "H", "H", "H", "H", "H", "Hf", "Hf", "Hf", "Hf", "H", "H", "H", "H", "H", "H", "H", "H", "Hf", "Hf", "Hf", "Hf", "H", "H", "H", "H", "H", "H", "H", "H", "Hf", "Hf", "Hf", "Hf", "H", "H", "H", "H"], "cartesian_positions_angstrom": [[-2.194, 1.946, -14.224], [-5.672, 1.103, -14.157], [-4.183, 2.544, -14.148], [-6.403, -4.044, -14.128], [-3.05, 5.911, -14.142], [-1.126, 5.226, -14.138], [-1.453, 7.241, -14.094], [-4.942, -2.614, -14.082], [-3.717, 0.575, -14.084], [-4.593, 4.559, -14.057], [-0.712, 3.307, -14.058], [-3.367, -1.326, -13.936], [-5.316, -0.618, -12.883], [-1.757, 0.83, -12.797], [-4.748, -3.801, -12.612], [-2.48, 2.794, -12.538], [-3.063, 4.86, -12.517], [-5.88, 1.949, -12.45], [-1.551, -1.121, -12.436], [-4.46, 3.362, -12.248], [-1.18, 4.31, -12.261], [-6.144, -5.263, -12.114], [-3.252, -0.11, -12.042], [-1.498, 6.213, -10.462], [-6.137, 3.506, -10.431], [-1.524, 0.799, -10.434], [-4.519, 0.896, -10.41], [-3.142, -1.729, -10.404], [-3.087, 3.603, -10.378], [-6.253, -1.73, -10.366], [-6.169, -3.517, -9.826], [-6.089, 1.728, -9.79], [-3.017, 1.8, -9.776], [-1.541, -0.953, -9.756], [-4.653, 4.515, -9.756], [-4.692, -0.894, -9.754], [-1.585, 4.486, -9.653], [-6.154, -3.559, -7.907], [-6.139, 1.763, -7.886], [-3.053, 1.778, -7.879], [-4.628, 4.448, -7.867], [-1.535, -0.906, -7.865], [-4.629, -0.884, -7.86], [-1.553, 4.456, -7.804], [-7.682, 2.659, -7.263], [-4.607, 2.661, -7.256], [-3.075, -0.001, -7.252], [-4.63, -2.665, -7.242], [-1.528, 2.657, -7.232], [-6.151, 0.009, -7.215], [-3.097, 5.332, -7.206], [-4.621, -2.665, -5.348], [-6.154, 0.003, -5.332], [-3.077, 0.0, -5.353], [-4.613, 2.665, -5.356], [0.002, -0.001, -5.359], [-1.535, 2.662, -5.342], [-3.085, 5.329, -5.328], [-6.153, -3.556, -4.72], [-1.539, 4.44, -4.716], [-4.614, -0.888, -4.72], [-6.153, 1.78, -4.721], [-1.539, -0.885, -4.721], [-3.077, 1.776, -4.723], [-4.621, 4.438, -4.718], [-6.153, -3.553, -2.831], [-1.538, 4.441, -2.831], [-4.615, -0.888, -2.831], [-6.153, 1.776, -2.831], [-1.538, -0.888, -2.831], [-3.077, 1.776, -2.831], [-4.615, 4.441, -2.831], [-1.538, 0.888, -2.204], [-3.077, 3.553, -2.204], [-6.153, -1.776, -2.204], [-1.538, 6.217, -2.204], [-3.077, -1.776, -2.204], [-4.615, 0.888, -2.204], [-6.153, 3.553, -2.204], [-1.538, 0.888, -0.317], [-3.077, 3.553, -0.317], [-6.153, -1.776, -0.317], [-1.538, 6.217, -0.317], [-3.077, -1.776, -0.317], [-4.615, 0.888, -0.317], [-6.153, 3.553, -0.317], [-4.615, -2.664, 0.314], [-6.153, 0.0, 0.314], [-3.077, 0.0, 0.314], [-4.615, 2.664, 0.314], [0.0, 0.0, 0.314], [-1.538, 2.664, 0.314], [-3.077, 5.329, 0.314], [-4.615, -2.664, 2.206], [-6.153, 0.0, 2.206], [-3.077, 0.0, 2.206], [-4.615, 2.664, 2.206], [0.0, 0.0, 2.206], [-1.538, 2.664, 2.206], [-3.077, 5.329, 2.206], [-1.538, 0.888, 2.831], [-3.077, 3.553, 2.831], [-6.153, -1.776, 2.831], [-1.538, 6.217, 2.831], [-3.077, -1.776, 2.831], [-4.615, 0.888, 2.831], [-6.153, 3.553, 2.831], [-1.531, 0.886, 4.722], [-3.078, 3.555, 4.725], [-6.155, -1.776, 4.728], [-1.543, 6.216, 4.717], [-3.078, -1.77, 4.722], [-4.616, 0.885, 4.722], [-6.15, 3.555, 4.723], [-6.148, -3.552, 5.351], [-1.541, 4.445, 5.351], [-4.618, -0.891, 5.355], [-6.16, 1.772, 5.334], [-1.539, -0.889, 5.349], [-3.071, 1.771, 5.334], [-4.615, 4.453, 5.346], [-6.162, 1.769, 7.217], [-3.065, 1.765, 7.218], [-4.614, 4.464, 7.244], [-1.539, -0.89, 7.247], [-6.146, -3.555, 7.252], [-1.542, 4.454, 7.253], [-4.617, -0.896, 7.26], [-4.615, 2.665, 7.78], [-1.534, 2.672, 7.848], [-1.54, 7.986, 7.87], [-3.076, -0.01, 7.873], [-6.148, 0.005, 7.875], [-3.073, 5.344, 7.892], [-4.622, -2.667, 7.901], [-4.618, 2.663, 9.62], [-1.538, 2.69, 9.742], [-1.541, 7.975, 9.769], [-3.085, -0.019, 9.782], [-6.14, 0.002, 9.791], [-3.081, 5.356, 9.839], [-4.634, -2.681, 9.869], [-3.097, 1.791, 10.297], [-4.6, 4.384, 10.335], [-6.111, 1.813, 10.367], [-1.524, 4.452, 10.425], [-6.222, -3.595, 10.43], [-4.619, -0.884, 10.478], [-1.54, -0.833, 10.511], [-4.113, 2.89, 12.265], [-2.796, 5.235, 12.723], [-4.705, -3.231, 12.732], [-5.533, 0.555, 12.762], [-3.131, -2.007, 12.895], [-1.263, 6.637, 12.901], [-1.945, 1.393, 12.912], [-6.18, -4.637, 12.978], [-6.592, -2.582, 13.013], [-3.539, 0.125, 12.996], [-0.908, 4.647, 13.089], [-3.335, -1.005, 14.597], [-6.04, 3.694, 14.609], [-2.935, 6.3, 14.603], [-7.55, 2.314, 14.621], [-5.625, 1.619, 14.626], [-1.798, 0.329, 14.635], [-4.887, -2.35, 14.631], [-2.603, 4.331, 14.674], [-5.264, -0.343, 14.664], [-2.208, 2.322, 14.712], [-6.815, -1.67, 14.712], [-4.137, 3.0, 14.78], [-7.376, 1.324, 16.417], [-6.628, -2.693, 16.463], [-3.165, -1.998, 16.4], [-3.92, 1.961, 16.477], [-2.777, 5.352, 16.411], [-1.997, 1.29, 16.441], [-4.706, -3.333, 16.408], [-5.463, 0.639, 16.41], [-4.317, 4.02, 16.483], [-3.542, -0.03, 16.406], [-6.221, -4.687, 16.418], [-7.022, -0.668, 16.463], [-6.047, 3.648, 18.172], [-5.277, -0.351, 18.179], [-1.811, 0.311, 18.202], [-2.586, 4.322, 18.179], [-7.581, 2.312, 18.189], [-6.821, -1.677, 18.201], [-3.354, -1.017, 18.175], [-4.123, 2.985, 18.211], [-2.967, 6.309, 18.2], [-2.2, 2.315, 18.189], [-4.898, -2.345, 18.175], [-5.657, 1.647, 18.182], [-3.161, -2.025, 19.93], [-3.933, 1.977, 19.964], [-6.626, -2.678, 19.966], [-7.395, 1.305, 19.946], [-4.708, -3.35, 19.923], [-5.471, 0.649, 19.937], [-2.01, 1.324, 19.948], [-2.782, 5.298, 19.953], [-6.24, -4.688, 19.955], [-7.011, -0.684, 19.965], [-3.547, -0.016, 19.935], [-4.321, 3.974, 19.972], [-1.808, 0.282, 21.652], [-2.61, 4.338, 21.791], [-5.31, -0.358, 21.688], [-6.025, 3.632, 21.652], [-3.376, -1.022, 21.688], [-4.11, 2.975, 21.752], [-6.855, -1.675, 21.74], [-7.568, 2.294, 21.733], [-4.935, -2.331, 21.642], [-5.645, 1.644, 21.697], [-2.205, 2.284, 21.758], [-2.98, 6.308, 21.692]]}, "structure_relaxed_in_r2scan": {"lattice_angstrom": [[-1.538, 7.993, 0.0], [-6.153, -5.329, 0.0], [-2.471, -5.244, 37.797]], "species": ["Hf", "Hf", "H", "H", "Hf", "H", "H", "Hf", "H", "H", "H", "H", "H", "H", "H", "H", "H", "H", "H", "Hf", "Hf", "Hf", "Hf", "C", "C", "C", "C", "C", "C", "C", "Si", "Si", "Si", "Si", "Si", "Si", "Si", "C", "C", "C", "C", "C", "C", "C", "Si", "Si", "Si", "Si", "Si", "Si", "Si", "C", "C", "C", "C", "C", "C", "C", "Si", "Si", "Si", "Si", "Si", "Si", "Si", "C", "C", "C", "C", "C", "C", "C", "Si", "Si", "Si", "Si", "Si", "Si", "Si", "C", "C", "C", "C", "C", "C", "C", "Si", "Si", "Si", "Si", "Si", "Si", "Si", "C", "C", "C", "C", "C", "C", "C", "Si", "Si", "Si", "Si", "Si", "Si", "Si", "C", "C", "C", "C", "C", "C", "C", "Si", "Si", "Si", "Si", "Si", "Si", "Si", "C", "C", "C", "C", "C", "C", "C", "Si", "Si", "Si", "Si", "Si", "Si", "Si", "C", "C", "C", "C", "C", "C", "C", "Si", "Si", "Si", "Si", "Si", "Si", "Si", "Si", "Hf", "Hf", "Hf", "H", "H", "Hf", "H", "H", "H", "H", "Hf", "H", "H", "Hf", "H", "H", "H", "H", "H", "H", "Hf", "Hf", "H", "H", "H", "H", "Hf", "Hf", "Hf", "Hf", "H", "H", "H", "H", "H", "H", "H", "H", "Hf", "Hf", "Hf", "Hf", "H", "H", "H", "H", "H", "H", "H", "H", "Hf", "Hf", "Hf", "Hf", "H", "H", "H", "H", "H", "H", "H", "H", "Hf", "Hf", "Hf", "Hf", "H", "H", "H", "H"], "cartesian_positions_angstrom": [[-2.184, 2.025, -14.262], [-5.626, 1.2, -14.197], [-4.154, 2.649, -14.199], [-6.409, -4.013, -14.191], [-3.008, 5.985, -14.23], [-1.092, 5.302, -14.204], [-1.426, 7.31, -14.177], [-4.928, -2.614, -14.232], [-3.68, 0.639, -14.163], [-4.565, 4.637, -14.147], [-0.672, 3.372, -14.125], [-3.367, -1.294, -14.078], [-5.32, -0.369, -12.855], [-1.83, 0.997, -12.74], [-4.761, -3.597, -12.597], [-2.416, 2.973, -12.621], [-3.002, 5.018, -12.554], [-5.806, 2.136, -12.545], [-1.56, -1.0, -12.535], [-4.422, 3.586, -12.333], [-1.122, 4.43, -12.244], [-6.141, -5.159, -12.204], [-3.299, -0.075, -12.022], [-1.499, 6.206, -10.454], [-6.136, 3.512, -10.447], [-1.53, 0.804, -10.44], [-4.536, 0.864, -10.377], [-3.13, -1.739, -10.402], [-3.095, 3.608, -10.392], [-6.234, -1.731, -10.368], [-6.167, -3.518, -9.829], [-6.093, 1.731, -9.801], [-3.038, 1.8, -9.784], [-1.529, -0.947, -9.766], [-4.65, 4.506, -9.748], [-4.678, -0.904, -9.726], [-1.583, 4.477, -9.656], [-6.152, -3.562, -7.907], [-6.137, 1.766, -7.888], [-3.056, 1.779, -7.881], [-4.63, 4.446, -7.864], [-1.532, -0.905, -7.867], [-4.627, -0.888, -7.84], [-1.555, 4.451, -7.807], [-7.68, 2.655, -7.261], [-4.609, 2.659, -7.251], [-3.071, -0.003, -7.247], [-4.629, -2.668, -7.235], [-1.53, 2.653, -7.236], [-6.154, 0.01, -7.217], [-3.095, 5.332, -7.21], [-4.622, -2.668, -5.342], [-6.155, 0.001, -5.331], [-3.074, 0.0, -5.346], [-4.61, 2.664, -5.349], [0.003, -0.002, -5.354], [-1.532, 2.662, -5.343], [-3.085, 5.328, -5.329], [-6.154, -3.559, -4.718], [-1.54, 4.439, -4.716], [-4.614, -0.889, -4.72], [-6.151, 1.777, -4.72], [-1.538, -0.887, -4.72], [-3.074, 1.775, -4.722], [-4.62, 4.438, -4.716], [-6.153, -3.553, -2.831], [-1.538, 4.441, -2.831], [-4.615, -0.888, -2.831], [-6.153, 1.776, -2.831], [-1.538, -0.888, -2.831], [-3.077, 1.776, -2.831], [-4.615, 4.441, -2.831], [-1.538, 0.888, -2.204], [-3.077, 3.553, -2.204], [-6.153, -1.776, -2.204], [-1.538, 6.217, -2.204], [-3.077, -1.776, -2.204], [-4.615, 0.888, -2.204], [-6.153, 3.553, -2.204], [-1.538, 0.888, -0.317], [-3.077, 3.553, -0.317], [-6.153, -1.776, -0.317], [-1.538, 6.217, -0.317], [-3.077, -1.776, -0.317], [-4.615, 0.888, -0.317], [-6.153, 3.553, -0.317], [-4.615, -2.664, 0.314], [-6.153, 0.0, 0.314], [-3.077, 0.0, 0.314], [-4.615, 2.664, 0.314], [0.0, 0.0, 0.314], [-1.538, 2.664, 0.314], [-3.077, 5.329, 0.314], [-4.615, -2.664, 2.206], [-6.153, 0.0, 2.206], [-3.077, 0.0, 2.206], [-4.615, 2.664, 2.206], [0.0, 0.0, 2.206], [-1.538, 2.664, 2.206], [-3.077, 5.329, 2.206], [-1.538, 0.888, 2.831], [-3.077, 3.553, 2.831], [-6.153, -1.776, 2.831], [-1.538, 6.217, 2.831], [-3.077, -1.776, 2.831], [-4.615, 0.888, 2.831], [-6.153, 3.553, 2.831], [-1.533, 0.886, 4.72], [-3.086, 3.547, 4.719], [-6.152, -1.779, 4.723], [-1.544, 6.213, 4.713], [-3.074, -1.776, 4.718], [-4.619, 0.883, 4.719], [-6.155, 3.556, 4.718], [-6.151, -3.553, 5.358], [-1.548, 4.436, 5.336], [-4.611, -0.896, 5.35], [-6.162, 1.775, 5.333], [-1.537, -0.887, 5.351], [-3.073, 1.765, 5.341], [-4.62, 4.447, 5.347], [-6.165, 1.767, 7.202], [-3.073, 1.763, 7.223], [-4.621, 4.45, 7.244], [-1.536, -0.888, 7.246], [-6.15, -3.557, 7.262], [-1.554, 4.434, 7.216], [-4.611, -0.906, 7.242], [-4.623, 2.65, 7.802], [-1.542, 2.666, 7.864], [-1.53, 7.982, 7.895], [-3.08, -0.013, 7.886], [-6.16, -0.013, 7.828], [-3.075, 5.337, 7.869], [-4.623, -2.668, 7.907], [-4.63, 2.635, 9.647], [-1.55, 2.684, 9.761], [-1.519, 7.969, 9.79], [-3.095, -0.014, 9.789], [-6.171, -0.024, 9.673], [-3.098, 5.348, 9.784], [-4.637, -2.669, 9.906], [-3.101, 1.782, 10.337], [-4.6, 4.381, 10.308], [-6.118, 1.715, 10.424], [-1.529, 4.476, 10.411], [-6.223, -3.6, 10.464], [-4.675, -0.816, 10.515], [-1.533, -0.848, 10.509], [-4.115, 3.049, 12.328], [-2.692, 5.391, 12.756], [-4.68, -3.088, 12.835], [-5.42, 0.663, 12.946], [-3.071, -1.921, 12.972], [-1.163, 6.751, 13.059], [-1.872, 1.503, 12.94], [-6.121, -4.534, 13.109], [-6.565, -2.475, 13.111], [-3.414, 0.2, 13.1], [-0.827, 4.745, 13.144], [-3.262, -0.928, 14.705], [-5.984, 3.824, 14.696], [-2.866, 6.425, 14.691], [-7.503, 2.45, 14.76], [-5.581, 1.762, 14.747], [-1.739, 0.44, 14.678], [-4.829, -2.246, 14.731], [-2.517, 4.469, 14.748], [-5.2, -0.268, 14.79], [-2.155, 2.428, 14.738], [-6.753, -1.568, 14.813], [-4.081, 3.155, 14.84], [-7.329, 1.425, 16.542], [-6.576, -2.593, 16.562], [-3.118, -1.902, 16.523], [-3.865, 2.068, 16.545], [-2.735, 5.458, 16.501], [-1.953, 1.394, 16.51], [-4.647, -3.227, 16.521], [-5.416, 0.75, 16.5], [-4.265, 4.127, 16.586], [-3.494, 0.077, 16.5], [-6.182, -4.565, 16.544], [-6.969, -0.555, 16.572], [-5.993, 3.75, 18.277], [-5.233, -0.251, 18.28], [-1.768, 0.417, 18.288], [-2.537, 4.421, 18.28], [-7.546, 2.426, 18.296], [-6.774, -1.586, 18.293], [-3.311, -0.914, 18.282], [-4.08, 3.077, 18.287], [-2.931, 6.419, 18.3], [-2.166, 2.409, 18.265], [-4.854, -2.241, 18.286], [-5.625, 1.751, 18.281], [-3.121, -1.917, 20.047], [-3.893, 2.071, 20.064], [-6.581, -2.585, 20.076], [-7.366, 1.407, 20.054], [-4.665, -3.256, 20.05], [-5.436, 0.755, 20.037], [-1.976, 1.422, 20.065], [-2.745, 5.393, 20.042], [-6.212, -4.591, 20.071], [-6.983, -0.58, 20.06], [-3.516, 0.08, 20.045], [-4.289, 4.07, 20.066], [-1.775, 0.383, 21.77], [-2.566, 4.427, 21.862], [-5.266, -0.255, 21.791], [-5.994, 3.73, 21.778], [-3.331, -0.909, 21.817], [-4.083, 3.063, 21.834], [-6.811, -1.585, 21.821], [-7.54, 2.397, 21.842], [-4.894, -2.228, 21.756], [-5.617, 1.754, 21.8], [-2.166, 2.383, 21.847], [-2.952, 6.431, 21.779]]}}], "notes_on_the_results": {"notes": ["the search could add or remove atoms at the chemical potentials given, as if from a reservoir, and the interface energy includes what that gained; had the two crystals been their only source, with pure elements left over, the same cells would give 2.17 J/m², or less if those elements reacted in turn", "the learned potential has this contact's own cell up to 5% from r²SCAN's, so its choice of cells, and the strain energy that the interface energy rests on, are less sure"]}, "run_times": ["structure search with the learned potential PET-MAD, 5 runs (220 to 283 atoms): 1,408 to 2,106 s each on 16 vCPUs (AMD EPYC).", "r²SCAN relaxation in our DFT code, 4 runs (220 to 283 atoms): 370 to 1,112 s each on 16 vCPUs (AMD EPYC, Intel Xeon).", "r²SCAN single point in our DFT code (254 atoms): 2,134 s on 16 vCPUs (Intel Xeon).", "r²SCAN single point in our DFT code, 3 runs (220 to 283 atoms): 227 to 847 s each on 16 vCPUs (AMD EPYC, Intel Xeon)."]}